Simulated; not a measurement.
{"material": "amorphous Si₅₅H₄₅ at 2.042 g/cm³", "nominal_atomic_percent": {"H": 45.0, "Si": 55.0}, "how_its_cells_were_made": "Learned potentials (NEPs) cooled 6 melts of about 147 atoms (starting temperature 1900 to 2100 K) at 4.2 to 270 K/ps, at the stated density. Of several coolings of each, the amorphous one of lowest energy was annealed by the learned potential PET-MAD. The amorphous ones were 6 from NEP89. VASP, in r²SCAN+rVV10 without spin, then relaxed each glass's atoms at 0 K. Springs hindered gas molecules from forming while it was hot. The density is an input. So fast a quench leaves far more dangling bonds than a real film has, and the composition may really crystallise or unmix.", "cells": 6, "density": {"method": "It's an input.", "g_per_cm3": 2.04}, "pressure": {"method": "The static pressure at that density, in r²SCAN+rVV10 by our DFT code.", "known_error": "It was within 1.5 GPa of VASP's in 19 films. It depends on the quench, and isn't a prediction of a deposited film's stress.", "gpa": 6.4}, "thermal_conductivity": {"method": "Calculated by the harmonic theory of Allen and Feldman, in r²SCAN+rVV10 without spin, by our plane-wave PAW DFT code. That relaxed each cell's atoms again at its volume, to 0.003 eV/Å, and found its force constants by perturbation theory, at 500 eV and the k-point (¼, ¼, ¼). They were interpolated to 4×4×4 wavevectors, with the long-ranged forces of the Born charges. Those forces are left out in cells 4 and 5, where the filled and empty levels at that k-point, which may be a defect's, lie within 0.5 eV, and the levels there are smeared by 0.05 eV. A mode's diffusivity sums its couplings to the others by the heat flux, and we gave that sum's delta function a Gaussian's standard deviation of 1.1 meV, which is four spacings of the lower half of the modes. The modes have Bose–Einstein statistics, and the structure is frozen at every temperature. Anharmonicity, the long free paths of sound waves, any electrons' heat and a film's interfaces are left out.", "known_error": "It failed its check, and can read far too low. For 17 films of silicon nitride, silicon and carbon at room temperature, it gave a median 0.7 of the measured value, and 0.4 to 1.0 for eight in ten. It told them apart no better than one constant does. Hydrogenated silicon came out at a third of the measured value, and a bulk diamond-like carbon at under a tenth. Three carbon films read 0.8 to 1.5 at room temperature, and 0.4 to 0.9 at 100 K.", "numerical_tests": "In tests on ten networks' cells, more k-points moved the value at 300 K by 1% or less, and the Born charges' forces by up to 3%. Twice the atoms raised silicon's by 11%. VASP's force constants, with our own sum, agreed within about 1% in one cell.", "at_300_k_w_per_m_k": 0.543, "its_standard_error_over_the_cells": 0.007, "by_cell_at_300_k_w_per_m_k": {"1": 0.54, "2": 0.544, "3": 0.575, "4": 0.532, "5": 0.544, "6": 0.524}, "thermal_diffusivity_at_300_k_mm2_per_s": 0.289, "by_temperature_w_per_m_k": {"100 K": 0.329, "150 K": 0.415, "200 K": 0.473, "250 K": 0.514, "300 K": 0.543, "400 K": 0.579, "500 K": 0.599, "600 K": 0.611}}, "minimum_thermal_conductivity": {"method": "Cahill and Pohl's formula, for comparison, with the speeds of sound from Voigt's averages of VASP's r²SCAN+rVV10 elastic constants. For those a learned potential proposed how the ions follow a strain.", "known_error": "For 17 films, the value at 300 K was a median 0.75 of the measured one, and 0.55 to 1.5 for eight in ten. It told them apart no better than one constant does.", "longitudinal_and_transverse_speeds_km_per_s": [6.77, 3.7], "at_300_k_w_per_m_k": 1.2, "at_high_temperature_w_per_m_k": 1.4}, "thermodynamics": {"method": "Our harmonic sums over the same r²SCAN+rVV10 modes of our DFT code, at constant volume.", "known_error": "They weren't checked against measurements. They leave out anharmonicity, expansion, the glass transition and the configurational entropy.", "heat_capacity_j_per_g_k": {"100 K": 0.334, "150 K": 0.518, "200 K": 0.683, "250 K": 0.817, "300 K": 0.922, "400 K": 1.07, "500 K": 1.16, "600 K": 1.23}, "vibrational_entropy_at_300_k_j_per_k_and_mole_of_atoms": 14.0, "zero_point_energy_mev_per_atom": 129.0}, "vibrations": {"method": "Our sums over the same harmonic r²SCAN+rVV10 modes and Allen–Feldman diffusivities of our DFT code, with the cells pooled. A participation ratio is 1 where all atoms share a mode's energy equally.", "known_error": "They weren't checked against measurements. In four cells of various glasses, VASP's wavenumbers agreed within about 5 cm⁻¹ (root mean square). So small a cell describes the lowest band poorly, and overstates a localised mode's participation ratio.", "columns": ["per cent of the modes", "their mean diffusivity in mm²/s", "per cent of the conductivity at 300 K", "their mean participation ratio at Γ", "per cent of the infrared intensity at Γ, by the Born charges of cells 1, 2, 3 and 6"], "by_wavenumber_per_cm": {"0 to 200": [21.6, 0.546, 67.6, 0.32, 1.3], "200 to 400": [14.4, 0.2, 14.4, 0.23, 1.9], "400 to 600": [27.3, 0.127, 13.2, 0.25, 14.3], "600 to 800": [15.8, 0.113, 4.7, 0.11, 35.1], "800 to 1000": [5.7, 0.018, 0.2, 0.05, 13.4], "1000 to 1200": [0.2, 0.0, 0.0, 0.01, 0.5], "1200 to 1400": [0.1, 0.008, 0.0, 0.01, 1.7], "1400 to 1600": [0.1, 0.0, 0.0, 0.01, 0.0], "1600 to 1800": [0.1, 0.004, 0.0, 0.01, 1.6], "1800 to 2000": [0.3, 0.002, 0.0, 0.01, 2.7], "2000 to 2200": [7.6, 0.005, 0.0, 0.02, 17.4], "2200 to 2400": [6.9, 0.006, 0.0, 0.02, 10.1]}}, "dielectric_response": {"method": "Perturbation theory in r²SCAN+rVV10 by our DFT code, on a shifted 2×2×2 mesh, with the ions' part from the harmonic modes at Γ. One soft mode can dominate that part in a cell, so these are medians over cells 1, 2, 3 and 6.", "known_error": "These weren't checked against measurements, and defect levels in a quenched cell's gap can inflate them. In 16 cells the electronic constant was a median 7% above that of a method in VASP, and the static one 11%.", "electronic_dielectric_constant": 9.95, "static_dielectric_constant": 12.3, "mean_born_charges_e": {"H": -0.57, "Si": 0.47}}, "run_times": ["r²SCAN+rVV10 relaxation, perturbation theory with a field and Allen–Feldman sums in our DFT code, 4 runs (146 to 147 atoms): 1,929 to 2,258 s each on 16 vCPUs (AMD EPYC).", "r²SCAN+rVV10 relaxation, perturbation theory and Allen–Feldman sums in our DFT code, 2 runs (146 to 147 atoms): 1,657 to 1,845 s each on 16 vCPUs (AMD EPYC)."]}